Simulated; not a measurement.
{"formula": "AuO", "space_group": "C2/m", "property": "Mössbauer parameters", "of": {"nucleus": "197Au"}, "method": {"name": "r²SCAN+rVV10", "program": "dft", "known_error": "Those of linear gold(I) were 11 to 38% too small, and those of square-planar gold(III) up to 1.9 mm/s off, most of all where the measured one is near zero."}, "notes": ["Spin–orbit coupling is left out, which can move the gradients at and beside Au. In our tests it moved some heavy elements' by next to nothing, and Bi's in Bi₂Se₃ by over half.", "Where the asymmetry is near 1, the signs and Vzz's axis say little."], "caution": "The crystal's structure or ground state is in some doubt; see the notes after the results.", "structure": {"cell": {"a": 6.321, "b": 3.06, "c": 6.227, "beta": 81.94}, "sites": [["Au", "2a", 0, 0, 0], ["Au", "2d", 0, 0.5, 0.5], ["O", "4i", 0.0925, 0, 0.2971]], "relaxed_in": "r²SCAN+rVV10", "starting_structure": "a calculated one from the Alexandria database"}, "values": {"sites": {"Au1": {"isomer_shift_mm_per_s": null, "quadrupole_splitting_mm_per_s": -2.98, "Vzz_1e21_V_per_m2": -28.1, "asymmetry": 0.11, "Vzz_axis": "towards a neighbouring O"}, "Au2": {"isomer_shift_mm_per_s": null, "quadrupole_splitting_mm_per_s": 1.06, "Vzz_1e21_V_per_m2": 8.91, "asymmetry": 0.88, "Vzz_axis": "at 51° to its shortest bond (to O)"}}}, "ground_state": {"method": "r²SCAN+rVV10", "program": "dft", "energy_above_hull_meV_per_atom": 63, "magnetic_order": "none"}, "notes_on_the_results": {"notes": ["The parameters are for atoms at rest. Velocities are for the γ ray of 77.3 keV. The splitting has the sign of eQVzz, for the ground level's tabulated quadrupole moment Q of +547 mb (Stone, IAEA, INDC(NDS)-0833, 2021). A site's number counts its element's sites in the structure's order.", "At Au1 the isomer shift comes out as +0.78 mm/s.", "At Au2 the isomer shift comes out as +0.81 mm/s.", "By Löwdin's projections in the DFT code, Au1's d orbitals hold 9.50 electrons, and dxy + dx²−y² − (dxz + dyz)/2 − dz² is +0.41, with z along the axis of Vzz; Au2's d orbitals hold 9.04 electrons, and dxy + dx²−y² − (dxz + dyz)/2 − dz² is +0.26, with z along the axis of Vzz. These counts move charge from anions to cations, so they compare only between sites with like neighbours, and to about 0.03 electron. A positive imbalance makes Vzz more positive, but uneven p orbitals, which aren't counted, often outweigh it.", "The isomer shift is against a source in Pt, from the density at the nucleus by a straight line that is fitted to the measured shifts of 12 sites. It misses those by nearly a fifth of their range, so the shift isn't given as a value.", "The remaining notes are on the crystal's structure and ground state.", "The crystal's relaxation moved far from the starting structure.", "Another structure of this formula, one built by analogy with a form of AgO, in space group P2_1/c, lies 40 meV per atom below the crystal.", "In r²SCAN+rVV10, a gap as narrow as this crystal's is often half the real one, or less."]}, "run_times": {"this_property": ["r²SCAN+rVV10 single point with electric field gradients (4 atoms, 648 k-points): 16 s on 4 vCPUs (Intel Xeon).", "r²SCAN+rVV10 single point (4 atoms, 648 k-points): 6 s on 4 vCPUs (AMD EPYC).", "Together these used 88 vCPU-seconds."]}}